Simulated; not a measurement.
{"formula": "Zr4Co", "space_group": "I4/m", "property": "magnetocrystalline anisotropy and orbital moments", "method": {"name": "r²SCAN with spin–orbit coupling, in the projected form, by second variation, summed by tetrahedra", "program": "dft", "known_error": "On 20 ferromagnetic metals in our tests, given their measured structures and orders, it had the measured easy direction for 16 and the anisotropy constant within a factor of two for 10, but another order can reverse its sign. r²SCAN has no unique form for spins that can tilt. On 60 random magnets with small cells, in the DFT code but with smearing, older PAW data and coarser k-meshes, the spin–orbit part in its multicollinear form, which we trust less, differed from the projected form's by a median of 21%, and had the other sign for 6. In the projected form, second variation came within 10% of self-consistent runs for 56 of the 58 of those that had both."}, "notes": ["The anisotropy is for 0 K, and includes the dipolar energy. We haven't tested the orbital moments against measurements.", "The remaining notes are on the crystal's structure and ground state.", "r²SCAN puts the magnetic metals Cr, Fe and Co too low in energy beside many of their compounds, so one that has been made can seem unstable, most of all where that element is among its competing phases.", "r²SCAN can give a metal moments that are too large, or that the real one lacks, and can choose the wrong order."], "caution": "The crystal's structure or ground state is in some doubt; see the notes after the results.", "values": {"anisotropy_constant_MJ_per_m3": 0.061, "anisotropy_energy_meV_per_magnetic_atom": 0.039, "easy_axis": "c", "direction_is_clear_of_the_k_point_error": true, "spin_magnetisation_T": 0.16, "orbital_moments_μB": {"spins along c": {"Co": 0.057}, "spins along a": {"Co": 0.056}}}, "structure": {"cell": {"a": 7.945, "c": 3.256}, "sites": [["Zr", "8h", 0.2277, 0.418, 0], ["Co", "2a", 0, 0, 0]], "relaxed_in": "r²SCAN", "starting_structure": "a calculated one from the Alexandria database"}, "ground_state": {"method": "r²SCAN", "program": "dft", "energy_above_hull_meV_per_atom": 50, "magnetic_order": "ferromagnetic", "kind_of_order_is_decided_in_this_method": false}, "notes_on_the_results": {"notes": ["Spin–orbit coupling is added to the collinear state by second variation. In r²SCAN the spin moments within atomic spheres are Co 1.54 μB.", "The easy axis is c. Spins at right angles to it, along a, cost 0.0389 meV per magnetic atom more, so K = 0.061 MJ/m³, to within about 0.006 from the k-points and how they are summed.", "In meV per magnetic atom, the energy along a less that along c is made of +0.0260 from spin–orbit coupling in second variation with smearing, +0.0073 from removing the smearing and +0.0056 from the dipolar fields between the atoms (without a sample's shape). Half the change in each element's spin–orbit energy is Zr +0.0050, Co +0.0216. That splits what two elements cause together equally between them, and would add up to the first part if second order were exact.", "Orbital moments are means over a site's atoms, projected on orthogonalised (Löwdin) atomic orbitals, in second variation, and positive where parallel to the atom's spin.", "The anisotropy field 2|K|/M would be 0.97 T and the hardness 1.76, but no field, magnetic hardness or energy product is given as a value where μ₀M is under 0.2 T.", "The dipolar part is summed over the spin density of the run without spin–orbit coupling. It leaves out each atom's field on itself, taking an atom to be all the points that lie nearest to it. With touching spheres as the atoms, it would be +0.0051 meV per magnetic atom, in place of +0.0056.", "In its projected form, r²SCAN sees the spin density only along the direction that is being tested, so a tilt of the spins away from that direction has no exchange field.", "The finest k-mesh has 3,000 points. The directions' energies are summed on it by tetrahedra, which have no smearing but converge more slowly with the k-mesh. The density, the spin and orbital moments and the elements' shares have a Gaussian smearing of 0.1 eV. The PAW data and the cutoff, of 561 eV, are the defaults of the DFT code.", "The remaining notes are on the crystal's structure and ground state.", "The magnetic order is undecided, since the lowest states are too close to rank with confidence."]}, "run_times": {"this_property": ["r²SCAN single point (5 atoms, 375 k-points, spin-polarised): 16 s on 4 vCPUs (Intel Xeon).", "NumPy and SciPy, dipolar sum over the spin density: 2 s on 4 vCPUs (Intel Xeon).", "r²SCAN single point with force-theorem magnetic anisotropy, continued from the converged state (5 atoms, 375 k-points, 3,000-point k-mesh for the non-self-consistent bands, spin-polarised): 2.2 min on 4 vCPUs (Intel Xeon).", "Together these used 10 vCPU-minutes."]}}